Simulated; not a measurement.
{"formula": "Sr2YSbO6", "space_group": "P2_1/c", "property": "point defect", "of": {"defect": "O vacancy", "site": ["O", "4e", 0.1893, 0.0201, 0.2651]}, "method": {"name": "DD-RSH-CAM supercell at one k-point, with the atoms held where r²SCAN left them after a search in PBEsol, and corrected for its size", "program": "Our DFT code for the hybrid's energies, with VASP 6.6.1 for the search and the defect's orbitals, our DFT code for the band gap and the permittivities, and pydefect 0.10.1 for the correction", "known_error": "Seven anion vacancies' levels were 0.2 eV from measured ones on average. Those checks against measurement, and any on this hybrid's levels in the notes, took its energies from VASP, and weren't repeated with our DFT code's, which are used here."}, "notes": ["Charges from +2 to 0 were calculated, in a supercell of 80 atoms whose images lie 11.6 Å apart. There, at one mean-value k-point, away from Γ, VASP relaxed nine defect structures with PBEsol, and then, with r²SCAN, the best at each charge that the defect held. A relaxation stops, often at its first step in the second functional, once it is predicted to gain under 4 meV more in the first or 8 meV in the second, and that gain is counted. One that runs out of steps may have up to 50 meV left. The size correction (after Kumagai and Oba) uses a static permittivity of 15.4 to 17.5 by axis. Of three sites it is on the one that is lowest at a charge of +2, by 0.00 and 0.05 eV in PBEsol. Its other charges were started only there, and on another site its levels may differ.", "The remaining notes are on the crystal's structure and ground state.", "The gap in r²SCAN is typically 20 to 30% too narrow, by our tests."], "caution": "Some of these results are doubtful; see the notes after them.", "values": {"host_band_gap_eV": 7.33, "stable_charges": [2, 1, 0], "further_charges_may_be_stable": true, "transition_levels": [{"charges": "+2/+1", "above_valence_band_eV": 3.96, "below_conduction_band_eV": 3.37}, {"charges": "+1/0", "above_valence_band_eV": 3.98, "below_conduction_band_eV": 3.34}]}, "structure": {"cell": {"a": 5.814, "b": 5.865, "c": 10.07, "beta": 125.03}, "sites": [["Sr", "4e", 0.2583, 0.0328, 0.7505], ["Y", "2a", 0, 0, 0], ["Sb", "2d", 0.5, 0, 0.5], ["O", "4e", 0.1893, 0.0201, 0.2651], ["O", "4e", 0.2683, 0.7008, 0.039], ["O", "4e", 0.3438, 0.228, 0.0414]], "relaxed_in": "r²SCAN", "starting_structure": "a calculated one from the Materials Project"}, "ground_state": {"method": "r²SCAN", "program": "our DFT code", "energy_above_hull_meV_per_atom": 0, "magnetic_order": "none"}, "notes_on_the_results": {"notes": ["VASP then ran DD-RSH-CAM on three of the defect's structures and on the perfect cell, with the atoms held. Those are the states that were stable in r²SCAN or might become so, and the hybrid hasn't tested any other charge. The valence-band top is the perfect cell's highest level, moved by r²SCAN's step from its k-point to the true top, and the gap of 7.3 eV is DD-RSH-CAM's by our DFT code. These values leave out spin–orbit coupling, which hardly changes the ground state's gap. DD-RSH-CAM's share of exact exchange falls from 100% at short range to 27% at long range, which is the inverse of the crystal's electronic permittivity, and is half way between at 0.3 Å. Our DFT code then ran each of VASP's DD-RSH-CAM supercells again, with its own PAW files, starting from VASP's spins, and sought no other spin. The hybrid's energies and forces, the potentials for its size corrections and the perfect cell's levels are all our DFT code's. VASP's runs give only the shapes and heights of the defect's orbitals, which decide whether a state counts, and the atoms' shares of the spin.", "As the Fermi level rises through the gap, the defect's charge goes from +2 to +1, then 0. (+2/+1) lies 3.96 eV above the valence-band top and 3.37 eV below the conduction-band bottom. (+1/0) lies 3.98 eV above the valence-band top and 3.34 eV below the conduction-band bottom. No negative state was found to be stable in the gap.", "Counting from the valence-band top, the study from r²SCAN's energies, in HSE06's gap of 5.8 eV, has (+2/+1) at 2.73 eV; (+1/0) at 2.84 eV. That puts (+2/+1) 3.04 eV and (+1/0) 2.94 eV below HSE06's conduction-band bottom.", "At a charge of +2, its nearest Sb (at first 1.99 Å away) moves about 0.2 Å outwards, and its nearest Y (at first 2.23 Å away) moves about 0.2 Å outwards. At a charge of +1, with one unpaired electron and 85% of the atoms' spin on one Sb and four O, its nearest Sb (at first 1.99 Å away) moves by under 0.05 Å on average, and its nearest Y (at first 2.23 Å away) moves about 0.15 Å outwards. At a charge of 0, its nearest Sb (at first 1.99 Å away) moves about 0.2 Å inwards, and its nearest Y (at first 2.23 Å away) moves about 0.1 Å outwards.", "At a charge of 0, DD-RSH-CAM leaves a force of 0.8 eV/Å, net of any in the perfect cell, on an atom, so that state might gain up to some tenths of an eV by relaxing.", "No run was made at a negative charge, since the search stops where PBEsol shows no level of the defect's own for more electrons, so such a state isn't ruled out.", "The charge +1 is stable by only 0.01 eV, which is within this method's error, so it may not be stable at all. In our tests on nine oxides of Zn, Cd or main-group metals, DD-RSH-CAM's gap was always wider than the measured one, by 0.7 eV on average. So this gap may be too wide, and levels may lie nearer one edge or both than is given.", "The remaining notes are on the crystal's structure and ground state.", "Learned potentials relaxed some other structures of this formula and put them higher, and DFT didn't calculate them, so one may still be lower."]}, "run_times": {"this_property": ["Our DFT code, r²SCAN DFPT permittivity and Born charges with their ground state (20 atoms, 36 k-points, further k-points of its own for the field's response): 15 s on 16 vCPUs (AMD EPYC).", "Our DFT code, RPA@r²SCAN dielectric matrix at one q-point with its ground state (20 atoms, 2 k-points, 1,173 empty bands, 150 eV screening cutoff): 29 s on 16 vCPUs (AMD EPYC).", "Our DFT code, DD-RSH-CAM single point (20 atoms, 24 k-points): 68 s on 16 vCPUs (AMD EPYC).", "Our DFT code, DD-RSH-CAM's screened stand-in single point with band energies (20 atoms, 24 k-points, bands at 4 k-points): 1.8 min on 16 vCPUs (AMD EPYC).", "Our DFT code, r²SCAN single point (20 atoms, 36 k-points): 12 s on 4 vCPUs (AMD EPYC).", "Our DFT code, HSE06 single point with band energies (20 atoms, 24 k-points, bands at 4 k-points): 97 s on 16 vCPUs (AMD EPYC).", "Our DFT code, r²SCAN single point with band energies (20 atoms, 64 k-points, bands at 4 k-points): 16 s on 4 vCPUs (AMD EPYC).", "Our DFT code, r²SCAN DFPT Γ-point phonons, permittivity and Born charges with their ground state (20 atoms, 36 k-points, further k-points of its own for the field's response): 40 s on 16 vCPUs (AMD EPYC).", "pydefect, finite-size charge corrections, 12 runs: 2 to 3 s each on 4 vCPUs, summing to 33 s.", "Our DFT code, DD-RSH-CAM single point of a supercell, 4 runs (1 k-point): from 3.8 min (79 atoms) to 8.0 min (79 atoms, spin-polarised) on 4 vCPUs (Intel Xeon), summing to 20 min.", "Its runs, timed or not, include those on the perfect crystal, and the semilocal search for the defect's structures."]}}